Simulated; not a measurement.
{"formula": "Sc4RuPd3", "space_group": "P4/mmm", "property": "phonon-limited electrical resistivity", "method": {"name": "Harmonic phonons and their coupling to the electrons by linear response in r²SCAN, without spin–orbit coupling, and then the Boltzmann equation, whose result our own script scales to the converged plasma energy", "program": "dft", "known_error": "In our tests it gave 0.35 to 1.6 times the measured resistivities of 37 compounds, and typically 0.85 times."}, "notes": ["The mesh of phonons stands for a supercell 13 Å wide. The electrons' smearing of 0.4 eV, with which the phonons were calculated, can hide a weak charge-density wave. For the sums over the Fermi surface, the phonons and their coupling were interpolated onto a much denser mesh.", "The resistivity that is given without an axis is the inverse of the conductivity's mean over directions, the mean free path is a mean too, and the plasma energy a root mean square.", "In our tests on 20 superconductors, λ in r²SCAN was typically 1.5 times the value inferred from experiment."], "values": {"resistivity_300K_microohm_cm": 9.9, "resistivity_by_axis_300K_microohm_cm": {"a": 11, "c": 7.8}, "resistivity_rise_300K_percent_per_K": 0.35, "resistivity_77K_microohm_cm": 1.9, "resistivity_of_8nm_wire_along_best_of_three_axes_300K_microohm_cm": 13, "current_weighted_mean_free_path_300K_nm": 12, "drude_lifetime_300K_fs": 17, "electronic_thermal_conductivity_by_wiedemann_franz_300K_W_per_m_K": 74, "plasma_energy_eV": 5.5, "plasma_energy_by_axis_eV": {"a": 5.0, "c": 6.2}, "root_mean_square_fermi_speed_1e6_m_per_s": 0.66, "states_of_both_spins_at_fermi_level_per_eV_per_atom": 0.45, "electron_phonon_coupling_lambda": 0.22, "transport_electron_phonon_coupling": 0.27, "phonon_energy_below_which_half_of_the_transport_coupling_lies_meV": 10, "phonon_energy_below_which_half_of_the_resistivity_at_77K_lies_meV": 9.1}, "structure": {"cell": {"a": 3.256, "c": 13.159}, "sites": [["Sc", "2g", 0, 0, 0.1164], ["Sc", "2g", 0, 0, 0.3732], ["Ru", "1c", 0.5, 0.5, 0], ["Pd", "1d", 0.5, 0.5, 0.5], ["Pd", "2h", 0.5, 0.5, 0.2484]], "relaxed_in": "r²SCAN", "starting_structure": "a calculated one from the Alexandria database"}, "ground_state": {"method": "r²SCAN", "program": "dft", "energy_above_hull_meV_per_atom": 6, "magnetic_order": "none"}, "notes_on_the_results": {"notes": ["In μΩ cm, the resistivity is 1207 times the transport coupling, λ_tr, over the square of the plasma energy in eV, times 0.97 for how fully 300 K excites the phonons, and times 0.92 for the rest: the current favours the states that scatter least, and the bands change within kT of the Fermi level. The rise with temperature and the value at 77 K are by Ziman's formula, which at 77 K lay 10 to 80% above the full Boltzmann equation in our tests.", "The wire is a square one along c, the best of three directions at right angles, whose walls scatter every electron diffusely. Wires in other directions may differ: in our two tests on cubic metals, they gave up to 7% more in NiAl, and about twice as much in ReO₃.", "The mean free path isn't scaled to the converged plasma energy, and its convergence with the mesh for the Fermi surface wasn't checked. With an eighth of the points on the mesh for the Fermi surface, the resistivity comes out 3% higher, and changes by up to 5% along single directions, and the wire's differs by 3%. That is usually mostly the coarser mesh's own error, and no error bar. The full mesh's density of states is within 3% of the converged one. The phonons' own mesh wasn't refined. At q = (0, 0, 0.5), q = (0.5, 0, 0.5) and q = (0.5, 0.5, 0.5) in the reciprocal axes of the cell that is given, where a distortion would double the primitive cell, the phonons are merely interpolated, so an instability there could be missed."]}, "run_times": {"this_property": ["r²SCAN single point, 2 runs (8 atoms): 8 s (64 k-points) and 25 s (676 k-points) on 4 vCPUs (Intel Xeon).", "r²SCAN relaxation (8 atoms, 256 k-points, 2 steps): 17 s on 4 vCPUs (Intel Xeon).", "r²SCAN DFPT electron–phonon coupling with its ground state, Boltzmann resistivity and Eliashberg equations (8 atoms, 432 k-points, 16-point q-mesh, 8,192-point fine k- and q-mesh): 16 min on 60 vCPUs (Intel Xeon).", "Together these used 16 vCPU-hours."]}}